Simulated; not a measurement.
{"formula": "RuBi4Cl2", "space_group": "I4/m", "property": "Bader charges", "method": {"name": "r²SCAN+rVV10, with Bader's analysis of the density", "program": "our DFT code", "known_error": "In our tests on over 100 crystals, our DFT code's and VASP's mean charges of an element differed by 0.01 e in the median, and by about 0.3 e at most, in perchlorates, where our DFT code's match a calculation with all the electrons."}, "notes": ["Sites are numbered by element in the order of the structure's list, and are given only where an element's atoms differ by 0.05 e or more.", "A Bader charge is not an oxidation state: in a salt it's usually smaller, and in an alloy it also counts how the atoms share the space.", "Our own script averages the atoms' charges, and gives any maximum of the density on a bond between two like atoms of a non-metal or metalloid to those atoms.", "The values leave out spin–orbit coupling.", "The remaining notes are on the crystal's structure and ground state.", "The ground state's two gaps alone don't show whether spin–orbit coupling has inverted the bands.", "Without spin–orbit coupling, the gap in r²SCAN+rVV10 of a compound of Pb, Bi or Po can be far wider than the real one, as it is in PbTe and Bi₂Te₃."], "caution": "The crystal's structure or ground state is in some doubt; see the notes after the results.", "structure": {"cell": {"a": 11.086, "c": 6.759}, "sites": [["Ru", "4e", 0, 0, 0.209], ["Bi", "8h", 0.1133, 0.1821, 0], ["Bi", "8h", 0.3116, 0.4604, 0], ["Cl", "8h", 0.0803, 0.6519, 0]], "relaxed_in": "r²SCAN+rVV10", "starting_structure": "a calculated one, made by putting other elements into a structure from the Materials Project or the Crystallography Open Database and relaxing it with the learned potential PET-OMat"}, "values": {"mean_charges_e": {"Ru": -0.58, "Bi": 0.48, "Cl": -0.67}, "charges_of_unlike_sites_e": {"Bi1": 0.67, "Bi2": 0.29}, "mean_basin_volumes_Å3": {"Ru": 18.5, "Bi": 30.7, "Cl": 33.1}}, "ground_state": {"method": "r²SCAN+rVV10", "program": "our DFT code", "energy_above_hull_meV_per_atom": 6, "magnetic_order": "none"}, "notes_on_the_results": {"notes": ["The remaining notes are on the crystal's structure and ground state.", "The crystal's relaxation moved far from the starting structure.", "The crystal's strongest bonds, judged by their lengths, formed chains before its relaxation, and now form a three-dimensional network.", "The crystal lies 6 meV per atom above another structure of this formula, one built by analogy with a form of RuBi₄I₂, in space group P-1."]}, "run_times": {"this_property": ["Our DFT code, r²SCAN+rVV10 single point with Bader charges (14 atoms, 96 k-points): 49 s on 4 vCPUs (Intel Xeon)."]}}